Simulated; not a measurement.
{"formula": "Y2Ni7", "space_group": "R-3m", "property": "orbital make-up of the electronic states", "method": {"name": "r²SCAN, with Löwdin's projections of the states", "program": "our DFT code", "known_error": "In our tests on 61 crystals, our DFT code and VASP agreed within 0.05 eV on a centre and 1 point on a share nine times in ten, but another choice of orbitals often changes a share by 10 to 60% of itself, and typically moves a centre by 0.1 eV, or by 0.3 for an early metal's d and 0.7 for a metal's p."}, "notes": ["Our DFT code projects the states on free atoms' orbitals, made orthogonal by Löwdin's method, and our own script averages over energy, so counts and shares are approximate.", "A shell's centre is the mean energy of the middle 80% of its filled states, over all its element's atoms, and its marks are the means around their 10% and 90% points. Its count includes its share of the bonds, so a formally empty shell has one too.", "Energies are from the Fermi level, and states are counted down to −12 eV, or −17 for Y 4d. A shell may have gaps between its marks, so its centre is a mean and needn't be a level. Weight in a distant band can pull a mark far out, and the centre too.", "Densities of states are of both spins, and are converged to about 5%, except beside narrow peaks and in dips. Those at the Fermi level are averaged over about 0.1 eV, so beside a steep edge they take in its tail.", "The rest of the states lies in shells that aren't named, such as most elements' outer s, or in no orbital, as between the atoms. Most metals' empty p shells aren't projected on, so their neighbours' counts and shares take in part of that weight.", "The d shell of Y is wide enough to take in part of the neighbours' states, so its weight in the filled states and at the Fermi level can be too high."], "caution": "The crystal's structure or ground state is in some doubt; see the notes after the results.", "values": {"filled_shells": {"Y 4d": {"electrons_per_atom": 2.3, "centre_eV": -2.71, "lower_mark_eV": -4.8, "upper_mark_eV": -0.8}, "Ni 3d": {"electrons_per_atom": 8.8, "centre_eV": -1.97, "lower_mark_eV": -3.5, "upper_mark_eV": -0.6}}, "states_at_the_fermi_level_per_eV_per_atom": 0.76, "mean_states_per_eV_per_atom_in_ranges_from_the_fermi_level": {"−1.5 to 0 eV": 1.88, "−0.3 to 0 eV": 0.8, "0 to 0.3 eV": 0.72, "0 to 1.5 eV": 0.61}, "shares_at_the_fermi_level_percent": {"Ni 3d": 74, "Y 4d": 11, "the rest": 15}, "states_at_the_fermi_level_per_eV_per_atom_of_its_element": {"Y 4d": 0.38, "Ni 3d": 0.73}}, "structure": {"cell": {"a": 4.898, "c": 35.906}, "sites": [["Y", "6c", 0, 0, 0.3531], ["Y", "6c", 0, 0, 0.4495], ["Ni", "3a", 0, 0, 0], ["Ni", "6c", 0, 0, 0.1119], ["Ni", "6c", 0, 0, 0.2217], ["Ni", "9d", 0.5, 0, 0.5], ["Ni", "18h", 0.1664, 0.8336, 0.7241]], "relaxed_in": "r²SCAN", "starting_structure": "a calculated one from the Materials Project"}, "ground_state": {"method": "r²SCAN", "program": "our DFT code", "energy_above_hull_meV_per_atom": 0, "magnetic_order": "ferromagnetic"}, "notes_on_the_results": {"notes": ["Within 1.5 eV of the Fermi level the density of states, per eV and atom and averaged over about 0.1 eV, is highest (2.89) at −1.00 eV. Within 1.5 eV of the Fermi level it is lowest (0.45) at +0.60 eV.", "The remaining notes are on the crystal's structure and ground state.", "DFT often gives a metal weak moments that the real one lacks, so this one's may not be real."]}, "run_times": {"this_property": ["Our DFT code, r²SCAN single point with density of states (18 atoms, 9×9×9 k-mesh, 16×16×16 k-mesh for the density of states, spin-polarised): 11 min on 16 vCPUs (AMD EPYC)."]}}